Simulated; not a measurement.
{"formula": "Ag2Au4Ga", "space_group": "Cmmm", "property": "orbital make-up of the electronic states", "method": {"name": "r²SCAN, with Löwdin's projections of the states", "program": "our DFT code", "known_error": "In our tests on 61 crystals, our DFT code and VASP agreed within 0.05 eV on a centre and 1 point on a share nine times in ten, but another choice of orbitals often changes a share by 10 to 60% of itself, and typically moves a centre by 0.1 eV, or by 0.3 for an early metal's d and 0.7 for a metal's p."}, "notes": ["Our DFT code projects the states on free atoms' orbitals, made orthogonal by Löwdin's method, and our own script averages over energy, so counts and shares are approximate.", "A shell's centre is the mean energy of the middle 80% of its filled states, over all its element's atoms, and its marks are the means around their 10% and 90% points. Its count includes its share of the bonds, so a formally empty shell has one too.", "Energies are from the Fermi level, and states are counted down to −12 eV, or −17 for Ga 4s and Ga 4p. A shell may have gaps between its marks, so its centre is a mean and needn't be a level. Weight in a distant band can pull a mark far out, and the centre too.", "Densities of states are of both spins, and are converged to about 5%, except beside narrow peaks and in dips. Those at the Fermi level are averaged over about 0.1 eV, so beside a steep edge they take in its tail.", "These states are calculated without spin–orbit coupling, which would split Au 5d."], "caution": "Some of these results are doubtful; see the notes after them.", "structure": {"cell": {"a": 7.702, "b": 8.159, "c": 4.071}, "sites": [["Ag", "4g", 0.1852, 0, 0], ["Au", "4f", 0.25, 0.25, 0.5], ["Au", "4i", 0, 0.2983, 0], ["Ga", "2c", 0.5, 0, 0.5]], "relaxed_in": "r²SCAN", "starting_structure": "a calculated one from the Alexandria database"}, "values": {"filled_shells": {"Ag 4d": {"electrons_per_atom": 9.9, "centre_eV": -4.52, "lower_mark_eV": -6.1, "upper_mark_eV": -3.1}, "Au 5d": {"electrons_per_atom": 9.7, "centre_eV": -4.75, "lower_mark_eV": -6.5, "upper_mark_eV": -3.0}, "Ga 4s": {"electrons_per_atom": 1.4, "centre_eV": -7.04, "lower_mark_eV": -9.8, "upper_mark_eV": -1.5}, "Ga 4p": {"electrons_per_atom": 2.5, "centre_eV": -4.4, "lower_mark_eV": -7.4, "upper_mark_eV": -0.5}}, "states_at_the_fermi_level_per_eV_per_atom": 0.28, "mean_states_per_eV_per_atom_in_ranges_from_the_fermi_level": {"−1.5 to 0 eV": 0.25, "−0.3 to 0 eV": 0.26, "0 to 0.3 eV": 0.29, "0 to 1.5 eV": 0.27}, "shares_at_the_fermi_level_percent": {"Ga 4p": 29, "Au 5d": 20, "Ag 4d": 5, "Ga 4s": 3, "the rest": 43}, "states_at_the_fermi_level_per_eV_per_atom_of_its_element": {"Ag 4d": 0.046, "Au 5d": 0.098, "Ga 4s": 0.066, "Ga 4p": 0.56}}, "ground_state": {"method": "r²SCAN", "program": "our DFT code", "energy_above_hull_meV_per_atom": 60, "magnetic_order": "none"}, "notes_on_the_results": {"notes": ["Within 1.5 eV of the Fermi level the density of states, per eV and atom and averaged over about 0.1 eV, is highest (0.32) at +0.45 eV. Within 1.5 eV of the Fermi level it is lowest (0.19) at +1.30 eV.", "The rest of the states lies in shells that aren't named, such as most elements' outer s, or in no orbital, as between the atoms. At the Fermi level it is so large that the named shells are a poor description. Most metals' empty p shells aren't projected on, so their neighbours' counts and shares take in part of that weight."]}, "run_times": {"this_property": ["Our DFT code, r²SCAN single point with density of states (7 atoms, 441 k-points, 2,304-point k-mesh for the density of states): 21 s on 16 vCPUs (AMD EPYC)."]}}